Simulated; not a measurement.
{"formula": "IOF3", "space_group": "P2_12_12_1", "property": "refractive index and optical absorption", "method": {"name": "r²SCAN with spin–orbit coupling, by independent particles, with the shift that would give HSE06's gap without the coupling, and without excitons, local fields or phonons", "program": "dft", "known_error": "In our tests it missed 15 measured gaps of compounds of Tl, Pb or Bi by 0.4 eV on average, mostly too low, and eight refractive indices were 4% too high."}, "notes": ["Each transition is smeared by 0.1 eV, which limits how well an onset is placed.", "Local fields would lower the index and the absorption most for light polarised perpendicular to its chains.", "The remaining notes are on the crystal's structure and ground state.", "The gap of a halide in r²SCAN+rVV10 is typically 25 to 35% too narrow, by our tests.", "With spin–orbit coupling a gap in r²SCAN+rVV10 is usually too narrow, so it needn't be nearer the real one than the gap without."], "caution": "The crystal's structure or ground state is in some doubt; see the notes after the results.", "structure": {"cell": {"a": 4.954, "b": 5.37, "c": 11.132}, "sites": [["I", "4a", 0.1563, 0.0667, 0.0903], ["O", "4a", 0.1854, 0.6578, 0.5315], ["F", "4a", 0.0335, 0.2813, 0.2197], ["F", "4a", 0.038, 0.0081, 0.6839], ["F", "4a", 0.1787, 0.1222, 0.4611]], "relaxed_in": "r²SCAN+rVV10", "starting_structure": "a calculated one from the Materials Project"}, "values": {"refractive_index_at_long_wavelengths": 1.8, "electronic_permittivity": 3.22, "refractive_index_at_589_nm": 1.84, "refractive_index_at_589_nm_by_polarisation": {"along a": 1.83, "along b": 1.79, "along c": 1.89}, "birefringence_at_long_wavelengths": 0.088, "birefringence_at_589_nm": 0.098, "abbe_number": 27, "onset_of_direct_absorption_at_1_per_μm_eV": 4.61, "onset_above_band_gap_eV": 0.08, "onset_of_direct_absorption_at_10_per_μm_eV": 5.09, "direct_absorption_at_589_nm_per_μm": 0, "efficiency_of_an_ideal_solar_cell_0.5_μm_thick_by_direct_absorption_percent": 0.0}, "ground_state": {"method": "r²SCAN+rVV10", "program": "dft", "energy_above_hull_meV_per_atom": 6, "magnetic_order": "none"}, "notes_on_the_results": {"notes": ["Every transition is moved up by 0.89 eV, which without the coupling would make the least direct gap 4.93 eV, as in HSE06. The coupling narrows r²SCAN's least direct gap by 0.32 eV, to 3.72 eV, which the shift makes 4.61 eV. It narrows r²SCAN's band gap by 0.32 eV, and the same change turns the 4.85 eV in HSE06 into 4.53 eV.", "Some polarisation reaches 1 per μm at 4.61 eV, and at 4.86 eV all of them do, a spread of 0.26 eV. By axis, it is first reached at 4.86 eV along a, 4.61 eV along b and 4.61 eV along c.", "Up to 12 eV, the mean ε₂, smoothed, has 5 peaks, of which the lowest in energy and the most prominent are 3.6 at 5.7 eV, 3.2 at 6.8 eV, 3.4 at 8.6 eV and 3.2 at 9.7 eV.", "Without the coupling, by the same functional and shift, absorption would reach 1 per μm at 4.93 eV, which is 0.08 eV above its band gap of 4.85 eV; the spread between polarisations would be 0.17 eV; the index at 589 nm would be 1.83; the Abbe number would be 27.9; a film's efficiency would be 0.0%.", "The onsets share the error of HSE06's gap. In our tests on crystals other than halides to which it gave 4 to 6 eV, HSE06 missed 14 measured band gaps by 0.4 eV on average, nearly always too narrow, and 28 edges of absorption by as much, either way.", "The remaining notes are on the crystal's structure and ground state.", "Learned potentials relaxed some other structures of this formula and put them higher, and DFT didn't calculate them, so one may still be lower."]}, "run_times": {"this_property": ["r²SCAN single point, 2 runs (20 atoms): 19 s (32 k-points) and 32 s (144 k-points) on 4 vCPUs (AMD EPYC).", "r²SCAN single point with band energies (20 atoms, 32 k-points, bands at 73 k-points): 17 s on 16 vCPUs (AMD EPYC).", "r²SCAN single point with band energies (20 atoms, 32 k-points, bands at 12 k-points): 24 s on 4 vCPUs (AMD EPYC).", "HSE06 single point with band energies (20 atoms, 18 k-points, bands at 8 k-points): 35 s on 16 vCPUs (AMD EPYC).", "r²SCAN+SOC single point with band energies (20 atoms, 32 k-points, with a search for the band edges over many further k-points): 26 s on 16 vCPUs (AMD EPYC).", "r²SCAN+SOC single point with independent-particle optics (20 atoms, 64 k-points, 1,728-point k-mesh for the optics, 126 empty bands): 30 min on 32 vCPUs (AMD EPYC).", "r²SCAN single point with independent-particle optics (20 atoms, 64 k-points, 1,728-point k-mesh for the optics, 63 empty bands): 4.6 min on 16 vCPUs (AMD EPYC).", "r²SCAN single point with independent-particle optics (20 atoms, 60 k-points, 63 empty bands): 15 min on 4 vCPUs (AMD EPYC).", "Together these used 18 vCPU-hours."]}}